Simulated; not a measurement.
{"material": "amorphous SiO₂/largely crystalline HfO₂ with an oxide layer of Po", "family": "dipole layers between amorphous silica and largely crystalline hafnia", "design": {"dopant": "Po", "codopant": null, "share": 50}, "added_cations_1e14_per_cm2": {"Po": 7.26}, "method": "Learned potentials made this structure. NEP89 quenched the two films, and PET-MAD relaxed them, and then, with every mass set to 25 u, melted the middle of the stack at 5000 K, held it at 3200 K for 4.5 ps, cooled it to 1400 K in 9 ps and then to 100 K, and relaxed it. r²SCAN at 500 eV (PAW, Γ point, dipole correction) then relaxed it for up to 12 steps, towards 0.12 eV/Å. Atoms tagged 0 stayed where the potentials put them, and those tagged 2 moved as one body. The undoped stacks' and crystalline oxides' values were calculated beforehand in the DFT code, with the same PAW files. A threshold shift is the vacuum step of a blank, which is the same stack with a layer of HfO₂, less this stack's.", "check_against_measurements": "This method missed its check: for six elements, differences between mean shifts were 0.32 V off, where 0.25 was allowed and predicting no change gives 0.44. That supports a large change's direction, and not its size. The other quantities are unchecked. No measured shift was compared for Po.", "limits": "There is no silicon channel, gate metal or fixed charge, and the layer was put at the interface by hand. The potentials have no explicit long-range electrostatics. PET-MAD's energies favour large dipoles more than r²SCAN's do, so it probably exaggerates differences between layers. The slab's free faces can set its gap. The melt's height is fixed by an assumed volume for each oxide, which the added thickness mostly repeats.", "note": "This is one small glass. Its step scatters from glass to glass by 0.6 to 1.2 V, depending on the layer, so only the mean of many is a prediction. A state's shares are as the DFT code divides it among the atoms, and another division would give other shares.", "zero_of_the_shifts": "The blank only adds HfO₂ to HfO₂, which should shift nothing, yet its vacuum step lies 0.26 ± 0.05 V from that of the stack with no layer, for an unknown cause. So the zero of these shifts is unsure by about that much, and those from the blank were mostly more negative than the measured ones.", "threshold_shift_of_all_cells_V": {"mean": -0.785, "standard_error": 0.059, "cells": 126, "mean_from_the_stack_with_no_layer": -0.517}, "r2SCAN": {"vacuum_step_hafnia_less_silica_eV": 1.082, "slab_gap_eV": 0.278, "highest_filled_state_shares": {"O": 0.95, "Si": 0.0, "Hf": 0.05, "Po": 0.0}, "lowest_empty_state_shares": {"O": 0.46, "Si": 0.04, "Hf": 0.0, "Po": 0.51}, "threshold_shift_V": -2.726, "largest_force_left_eV_per_angstrom": 2.274, "dopants": {"Po": {"effective_coordination_number": 3.63, "oxygen_bond_angstrom": 2.086, "share_of_its_oxygens_on_Si": 0.38, "share_of_its_oxygens_on_Hf": 0.54}}, "Si_O_Si_bridges": 42, "oxygens_on_one_Si": 12, "O_O_bonds": 0}, "structure_from_the_learned_potentials": {"cell_angstrom": [10.5, 10.5, 30.0], "elements": "O O O O O O Si Si Si O O O Si O Si Si Si Si O O O O O Si O O O Si O O Si O O O Si O O O Si O O Si O O O O O Si Si O Si O O O O O Si O O Si O Si O Si Si Si O O Si O O O O Hf Hf O Hf Hf O O Hf O O O Hf O O O O O O O Hf O Hf O O O O O Hf Hf O O O Hf Hf Hf O Hf O Hf O O O Hf O Hf O O O O O Hf O O O O O Hf O O Hf O Hf O O O Hf O O Hf Hf O O O O Po Po O Po O O O O O O O O O Po Po O O Po Po O Po", "tags": "110011000000110100011000011101011011011011000001000010111000010101010111122221121222212121222121212221222112111121121212212111122212111111112212111111111111111111111111", "positions_angstrom": [[8.948, 5.101, 17.028], [3.686, 5.017, 10.727], [2.245, 6.961, 6.166], [9.739, 0.756, 5.379], [0.568, 1.316, 11.139], [7.218, 10.102, 10.184], [4.377, 3.445, 6.947], [8.325, 4.834, 6.727], [2.793, 5.748, 7.094], [3.972, 4.904, 6.315], [1.731, 2.239, 9.017], [9.006, 8.667, 5.707], [4.939, 0.044, 12.381], [3.881, 7.593, 10.816], [6.05, 4.673, 8.955], [7.721, 0.396, 11.535], [5.438, 9.182, 6.783], [8.047, 7.608, 6.504], [8.058, 1.578, 7.15], [2.922, 2.582, 11.239], [5.898, 6.678, 12.318], [2.16, 9.079, 7.916], [0.265, 2.458, 6.956], [9.608, 6.411, 8.738], [4.755, 3.789, 8.507], [7.027, 4.024, 10.024], [4.706, 9.004, 12.858], [0.244, 10.288, 11.412], [3.973, 8.956, 6.108], [3.456, 6.89, 13.383], [6.451, 1.424, 7.028], [7.786, 1.978, 11.308], [3.41, 5.374, 15.538], [10.213, 9.863, 7.586], [6.901, 7.77, 18.178], [0.6, 3.905, 11.004], [1.187, 9.284, 5.509], [5.646, 6.156, 9.483], [3.853, 3.763, 11.769], [9.506, 5.06, 7.84], [9.206, 6.182, 10.309], [2.81, 5.568, 14.044], [5.422, 9.258, 8.426], [1.712, 4.614, 7.566], [3.032, 2.526, 6.833], [6.487, 8.022, 6.377], [5.645, 2.652, 6.315], [4.047, 6.32, 9.839], [9.346, 2.083, 6.29], [3.34, 6.514, 8.407], [2.411, 8.58, 6.38], [6.914, 4.845, 7.574], [2.695, 9.318, 16.85], [8.411, 7.38, 8.113], [0.46, 9.413, 10.065], [9.145, 10.205, 11.876], [1.421, 2.579, 10.6], [0.404, 7.352, 8.51], [8.251, 6.157, 5.79], [1.647, 2.975, 7.588], [6.047, 0.08, 6.224], [4.486, 7.516, 12.333], [5.942, 1.275, 8.56], [6.992, 3.379, 11.498], [10.173, 9.781, 5.965], [5.767, 10.448, 9.475], [8.738, 3.546, 5.806], [4.766, 0.148, 10.735], [0.667, 8.96, 8.53], [3.928, 0.902, 13.252], [7.709, 2.582, 16.059], [8.684, 10.462, 16.996], [5.277, 8.234, 18.292], [2.066, 4.369, 23.089], [9.063, 4.363, 23.095], [0.314, 0.228, 22.797], [0.319, 6.953, 24.19], [5.341, 4.689, 19.09], [9.483, 4.51, 14.64], [7.317, 5.478, 22.81], [8.968, 10.456, 19.184], [7.317, 0.229, 22.804], [5.568, 5.809, 24.621], [0.298, 2.949, 22.606], [3.815, 1.7, 24.19], [7.309, 3.62, 18.83], [2.064, 0.56, 24.607], [6.925, 6.208, 18.703], [5.563, 2.997, 24.574], [5.354, 0.465, 16.612], [2.074, 8.253, 24.553], [3.833, 8.202, 22.601], [0.31, 1.701, 24.189], [3.33, 4.324, 18.224], [3.824, 6.955, 24.189], [9.195, 1.593, 20.564], [9.07, 8.25, 24.567], [1.207, 3.831, 16.289], [2.07, 5.813, 24.613], [2.058, 2.999, 24.556], [5.569, 9.614, 23.085], [0.276, 8.23, 20.523], [9.066, 0.555, 24.615], [3.819, 0.229, 22.795], [5.574, 8.251, 24.565], [7.333, 2.535, 20.605], [6.298, 1.961, 17.609], [5.569, 4.364, 23.098], [5.828, 4.227, 20.904], [4.113, 0.943, 20.58], [3.651, 10.072, 19.092], [8.867, 5.108, 19.205], [5.561, 0.554, 24.612], [9.28, 9.518, 20.975], [0.106, 10.345, 15.298], [7.313, 1.701, 24.197], [4.128, 6.238, 19.654], [9.065, 9.614, 23.088], [1.987, 1.339, 16.757], [9.072, 5.807, 24.619], [3.823, 2.95, 22.608], [1.168, 9.696, 12.59], [3.821, 5.477, 22.805], [1.828, 0.149, 18.454], [0.344, 9.376, 18.827], [2.07, 1.546, 20.005], [1.299, 1.907, 14.251], [9.057, 2.998, 24.572], [7.311, 2.948, 22.612], [2.067, 9.618, 23.081], [7.874, 8.738, 18.932], [0.316, 5.475, 22.804], [3.777, 8.261, 20.359], [2.141, 9.468, 21.002], [0.418, 2.736, 20.413], [5.768, 1.544, 21.256], [8.752, 6.914, 12.881], [1.85, 4.198, 20.95], [1.997, 5.446, 19.346], [8.93, 4.115, 20.945], [0.313, 8.2, 22.604], [7.322, 6.954, 24.196], [0.249, 5.77, 16.109], [7.323, 8.199, 22.606], [7.134, 7.918, 16.532], [1.204, 5.778, 14.158], [3.302, 4.278, 13.198], [9.908, 4.961, 12.643], [0.032, 1.89, 16.22], [7.238, 1.019, 19.034], [8.75, 9.124, 15.524], [6.573, 0.188, 12.671], [5.144, 9.566, 20.992], [0.195, 4.168, 18.991], [9.963, 7.585, 15.877], [1.974, 7.107, 20.408], [9.764, 6.684, 19.866], [1.29, 6.262, 17.632], [10.473, 1.401, 18.358], [4.823, 2.334, 18.912], [7.638, 7.32, 11.298], [4.639, 9.085, 16.503], [7.851, 4.298, 12.509], [5.635, 3.984, 16.911], [2.052, 0.07, 14.273], [3.268, 3.468, 16.417], [5.42, 3.289, 11.929], [7.487, 4.512, 15.675]]}, "structure_after_r2SCAN": {"cell_angstrom": [10.5, 10.5, 30.0], "elements": "O O O O O O Si Si Si O O O Si O Si Si Si Si O O O O O Si O O O Si O O Si O O O Si O O O Si O O Si O O O O O Si Si O Si O O O O O Si O O Si O Si O Si Si Si O O Si O O O O Hf Hf O Hf Hf O O Hf O O O Hf O O O O O O O Hf O Hf O O O O O Hf Hf O O O Hf Hf Hf O Hf O Hf O O O Hf O Hf O O O O O Hf O O O O O Hf O O Hf O Hf O O O Hf O O Hf Hf O O O O Po Po O Po O O O O O O O O O Po Po O O Po Po O Po", "tags": "110011000000110100011000011101011011011011000001000010111000010101010111122221121222212121222121212221222112111121121212212111122212111111112212111111111111111111111111", "positions_angstrom": [[9.465, 4.322, 16.821], [3.718, 4.983, 10.704], [2.245, 6.961, 6.166], [9.739, 0.756, 5.379], [0.802, 1.17, 11.2], [7.301, 10.202, 10.14], [4.377, 3.445, 6.947], [8.325, 4.834, 6.727], [2.793, 5.748, 7.094], [3.972, 4.904, 6.315], [1.731, 2.239, 9.017], [9.006, 8.667, 5.707], [5.011, 0.039, 12.44], [3.949, 7.552, 10.845], [6.05, 4.673, 8.955], [7.792, 0.428, 11.542], [5.438, 9.182, 6.783], [8.047, 7.608, 6.504], [8.058, 1.578, 7.15], [3.138, 2.488, 11.111], [6.164, 6.885, 12.258], [2.16, 9.079, 7.916], [0.265, 2.458, 6.956], [9.608, 6.411, 8.738], [4.755, 3.789, 8.507], [7.054, 3.907, 9.916], [4.632, 9.01, 12.888], [0.321, 10.179, 11.46], [3.973, 8.956, 6.108], [3.809, 6.684, 13.401], [6.451, 1.424, 7.028], [7.878, 2.024, 11.461], [3.785, 5.016, 15.467], [10.213, 9.863, 7.586], [7.25, 6.86, 17.972], [0.76, 3.76, 11.119], [1.187, 9.284, 5.509], [5.673, 6.141, 9.493], [3.984, 3.706, 11.708], [9.506, 5.06, 7.84], [9.23, 6.171, 10.29], [3.102, 5.397, 14.064], [5.422, 9.258, 8.426], [1.712, 4.614, 7.566], [3.032, 2.526, 6.833], [6.487, 8.022, 6.377], [5.645, 2.652, 6.315], [4.076, 6.304, 9.838], [9.346, 2.083, 6.29], [3.34, 6.514, 8.407], [2.411, 8.58, 6.38], [6.914, 4.845, 7.574], [2.772, 8.944, 16.295], [8.411, 7.38, 8.113], [0.418, 9.379, 10.05], [9.206, 10.204, 11.864], [1.581, 2.448, 10.636], [0.404, 7.352, 8.51], [8.251, 6.157, 5.79], [1.647, 2.975, 7.588], [6.047, 0.08, 6.224], [4.642, 7.521, 12.332], [5.942, 1.275, 8.56], [7.147, 3.464, 11.45], [10.173, 9.781, 5.965], [5.807, 10.449, 9.482], [8.738, 3.546, 5.806], [4.847, 0.112, 10.771], [0.667, 8.96, 8.53], [4.114, 0.977, 13.332], [8.14, 2.001, 15.66], [8.637, 9.904, 16.844], [5.703, 7.212, 18.343], [2.502, 3.365, 22.824], [9.499, 3.358, 22.83], [0.75, -0.777, 22.533], [0.756, 5.948, 23.926], [5.758, 3.711, 18.776], [9.877, 4.092, 14.297], [7.754, 4.474, 22.546], [9.312, 9.559, 18.998], [7.754, -0.775, 22.54], [6.005, 4.804, 24.357], [0.735, 1.945, 22.342], [4.252, 0.695, 23.925], [7.874, 2.653, 18.484], [2.5, -0.445, 24.343], [7.4, 5.252, 18.345], [5.999, 1.993, 24.31], [5.695, -0.259, 16.362], [2.511, 7.248, 24.289], [4.27, 7.197, 22.337], [0.747, 0.696, 23.925], [3.655, 3.449, 17.889], [4.26, 5.95, 23.925], [9.559, 0.631, 20.341], [9.506, 7.245, 24.303], [1.595, 3.467, 15.927], [2.506, 4.808, 24.349], [2.494, 1.995, 24.292], [6.006, 8.61, 22.821], [0.742, 7.336, 20.237], [9.502, -0.45, 24.35], [4.255, -0.775, 22.531], [6.01, 7.246, 24.3], [7.651, 1.579, 20.355], [6.929, 1.047, 17.308], [6.005, 3.359, 22.833], [6.356, 3.292, 20.578], [4.396, -0.185, 20.443], [4.007, 9.09, 18.502], [9.292, 4.2, 19.004], [5.997, -0.45, 24.348], [9.694, 8.524, 20.711], [0.287, 9.951, 15.377], [7.75, 0.696, 23.932], [4.483, 5.153, 19.474], [9.501, 8.609, 22.823], [2.311, 1.004, 16.492], [9.509, 4.803, 24.354], [4.26, 1.946, 22.344], [1.144, 9.391, 12.568], [4.258, 4.472, 22.54], [2.027, -0.552, 18.008], [0.73, 8.572, 18.585], [2.465, 0.576, 19.676], [1.224, 1.49, 14.141], [9.493, 1.993, 24.308], [7.748, 1.943, 22.347], [2.504, 8.614, 22.817], [8.364, 7.793, 18.569], [0.752, 4.471, 22.54], [4.254, 7.11, 20.226], [2.747, 8.559, 20.676], [0.764, 1.804, 20.158], [5.991, 0.646, 20.919], [9.001, 7.023, 12.959], [2.241, 3.209, 20.664], [2.383, 4.518, 19.155], [9.434, 3.138, 20.674], [0.75, 7.196, 22.34], [7.758, 5.95, 23.932], [0.623, 5.357, 16.069], [7.76, 7.194, 22.342], [7.317, 7.145, 16.3], [1.507, 5.71, 14.144], [3.346, 4.096, 13.122], [10.201, 4.923, 12.599], [0.301, 1.57, 16.082], [7.519, 0.053, 18.906], [8.829, 8.497, 15.464], [6.67, 0.048, 12.65], [5.52, 8.613, 20.676], [0.604, 3.235, 18.657], [10.148, 7.096, 15.917], [2.41, 6.131, 20.313], [10.259, 5.768, 19.611], [1.72, 5.679, 17.565], [10.783, 0.572, 18.082], [5.423, 1.655, 18.428], [7.946, 7.453, 11.405], [4.754, 8.466, 16.801], [8.07, 4.502, 12.25], [6.078, 3.386, 16.583], [2.119, -0.316, 14.301], [3.569, 2.956, 16.008], [5.581, 3.411, 11.925], [7.794, 3.949, 15.62]]}, "run_times": ["melt and quench of 2 cells with the learned potential PET-MAD, 64 runs (168 atoms): 2,073 to 5,626 s each on 4 vCPUs (AMD EPYC, Intel Xeon).", "r²SCAN relaxation, 128 runs (168 atoms): 518 to 2,267 s each on 16 vCPUs (AMD EPYC, Intel Xeon).", "HSE06 single point, 4 runs (168 atoms): 678 to 897 s each on 16 vCPUs (AMD EPYC)."]}